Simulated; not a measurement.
{"property": "capture of carriers at a defect's level", "host": "monoclinic HfO₂", "formula": "HfO2", "space_group": "P2_1/c", "defect": "C on a site of O next to Y on a site of Hf", "symbol": "C_O–Y_Hf", "level": "(0/-1)", "lies_on": "site 2 of O's 2 kinds (3 Hf at a mean 2.08 Å in the crystal)", "method": "Every value is calculated by DFT, and not measured, in our plane-wave PAW DFT code. Each is under its method's name: the screened hybrid HSE06; DD-r²SCAN, which is r²SCAN with a share of 1/ε∞ = 0.22 of unscreened exact exchange; the middle-range hybrid HISS; or plain r²SCAN, whose gap is too narrow. The cell has 144 sites, on r²SCAN's lattice, with one mean-value k-point and smooth cutoffs centred on 510 eV (HSE06 and HISS) and 540 eV (DD-r²SCAN and r²SCAN). Each charge's start came from a search of many sites, shapes and spins in r²SCAN and HSE06, on an earlier build. HSE06 relaxed those starts. To find two states that a downhill path joins, one charge's structure is then given the other charge and relaxed. Each method relaxed both states at those spins, and followed each along the line through the minima, with closed shells kept unpolarised. Lower electronic states were searched for at both minima's structures, and not at the other points. The points take a looser SCF tolerance than the default, which moved a test's energy by under 0.2 meV. Where the carrier leaves its orbital on the defect, the difference of the two curves is extended as a straight line. Levels have Kumagai and Oba's correction (Phys. Rev. B 89, 195205), and count from that method's own band edges. The ions beyond the cell are added, as a second vibration that a point charge displaces, to the relaxation energies, Huang–Rhys factors, light, barriers and cross-sections. Cross-sections follow Alkauskas, Yan and Van de Walle (Phys. Rev. B 90, 075202), on each method's anharmonic curves. All take HSE06's electron–phonon coupling with the bands within 26 meV of the edge, uncorrected for the cell's charge, and a point charge's Sommerfeld factor at HSE06's harmonic mean mass. That analysis is by our own code. There is no spin–orbit coupling, dispersion term, vibrational entropy or narrowing of the gap by vibrations.", "lab_check": {"result": "This kind missed most of the marks that were set before it was compared with measurements. Only its levels passed. The figures are HSE06's, mostly for Si, Ge and GaN, and no gate oxide or silicon nitride was checked.", "levels": "Passed in HSE06 and DD-r²SCAN, and missed in the other two. 55 of 57 were found, and missed by 0.13 eV on average (10% of the gap), and by up to 0.67. DD-r²SCAN's missed by 0.13, HISS's by 0.18 and r²SCAN's by 0.28. Differences within a host missed by 0.14 eV, which is 90% of their mean size, though those over 0.2 eV had the right sign in 93% of pairs. The only three in oxides (Ga₂O₃ and ZnO) were all about 0.4 eV too shallow (34 to 71% of their depth). HSE06's gaps of GaN and AlN are 8% too narrow, and the other hybrids' 5 to 16% too wide. Oxides' gaps may be further off.", "relaxation_energies": "Missed. 20 were too large by 0.17 eV on average (53% of the measured mean), as an offset and not a factor, and the other hybrids' were larger still. In GaN about 0.07 eV of that comes from how the measured ones are defined. Changes within a host were good to 28%, and those over 0.1 eV had the right sign in 96% of pairs. Ten phonon energies were 37% too low, largely as they leave out the ions beyond the cell.", "light": "Missed. All 16 energies were too low, by 0.45 eV on average (17%; DD-r²SCAN's missed by 12% and HISS's by 11%) and by up to 1.3 in ZnO, though changes over 0.2 eV within a host all had the right sign. Ten widths in GaN were within 11% on average, but their order was unreliable.", "cross_sections": "Missed badly. 30 of 44 got a value. The 16 that release under three times their relaxation energy were off by a median factor of 10, and by up to 10⁵. The other 14 were off by a median factor of about 6,000, and by up to 10¹⁰ or more, nearly all too low, as were all 7 at attractive centres.", "barriers": "Missed. The cross-sections' own had a value for only 11, which missed by 0.02 eV on average, or as much as their size. Of the 16 classical barriers on the curves, 8 were under 0.1 eV, and the rest were 0.12 to 2.3 eV. So a high barrier or a small cross-section here doesn't show that the real capture is slow."}, "known_error": "A random sample, of 69 levels of 25 defects, was repeated in HSE06 in a cell about twice as large, at one k-point. In gaps over 2 eV the levels moved by 0.3% of the gap on average, the relaxation energies by 1.5% of their mean and the barriers by 5% of theirs. In narrower gaps those were 1.3%, 7% and 27%, the last mostly in a few cases. Cross-sections typically moved under twofold, but at worst by over 10⁵ (in Ge). By the later, fuller set of those repeats, about one in nine distances between the minima, and one in seven Huang–Rhys factors, moved by 10% or more. Searching 26 crossings in all coordinates changed their barriers by about 20% of their mean, and lowered 5 by over 0.1 eV. In a small cell, VASP's HSE06 repeated 172 sums of the two relaxation energies to 0.3% of their mean in the wider gaps, and to 0.5% in the narrower. In one more it ended in another electronic state, and was 55% higher. A barrier that rests on an extended curve is rough. Searching 61 defects again, with three times the random moves, found a lower state at 7 of their 183 stable charges (4%).", "definitions": "Q is the mass-weighted distance along the straight line from the higher charge's minimum (x = 0) to the lower's (x = 1). A charge's relaxation energy is its energy at the other's structure above its own minimum. Its phonon energy is from the cell's curvature along Q about that minimum, and its Huang–Rhys factor counts the phonons in its relaxation. A barrier on the curves is the least classical energy at which the two states meet, with the carrier at its band's edge. Tunnelling or a crossing off the line can make a real activation energy far lower, and a repulsive centre's field adds to it. Marcus's is (released − λ)²/4λ, for the mean relaxation energy λ, where the two are within twofold. A capture is inverted if it releases more than the final charge's relaxation energy. Light's energies are vertical ones, between the level and that band's edge. They're given where they lie in the gap and both charges keep the carrier on the defect, and don't show that it glows. A width is at half height, for a Gaussian. It takes one vibration along the line for all those in the cell, and so is narrower than they would give wherever soft and stiff ones both take part. A cross-section is for direct capture by many phonons alone, into one final structure, and is the coefficient over √(3kT/m), with the density-of-states mass. It leaves out capture through excited or hydrogen-like states, other vibrations, Auger capture and light, so a real one can be far larger. The carrier is taken to be in its band, though many oxides trap holes by themselves. A host's atom between the sites, with an empty site beside it, has sometimes just swung aside by about 1 Å, with its bonds whole. A small v is a vacancy.", "notes_with_values_in_HSE06_unless_they_name_another_method": ["In this host HSE06 traps a hole with no defect, about 0.11 eV from its band's edge. So a defect binds one only by as much as its level is deeper than that.", "Some of these results are doubtful; see the notes after them."], "band_gap_eV": {"HSE06": 5.72, "DD-r²SCAN": 6.58, "HISS": 6.58, "r²SCAN": 4.59}, "level_above_valence_band_eV": {"HSE06": 3.7, "DD-r²SCAN": 4.26, "HISS": 4.45, "r²SCAN": 2.93}, "distance_between_the_minima_u½Å": {"HSE06": 5.32, "DD-r²SCAN": 5.24, "HISS": 5.33, "r²SCAN": 5.19}, "longest_move_of_an_atom_Å": {"HSE06": 0.53, "DD-r²SCAN": 0.51, "HISS": 0.53, "r²SCAN": 0.51}, "part_of_each_relaxation_energy_from_ions_beyond_the_cell_eV": 0.28, "states": [{"charge": 0, "net_spin_μB": 1, "structure_in_HSE06": "One C lies 0.78 Å from a 3-fold site of O, with 1 O at 1.46 Å, 2 Hf at 2.14 to 2.22 Å and 1 Y at 2.83 Å. One Y lies on a 7-fold site of Hf, with 6 O at 2.16 to 2.35 Å and 1 C at 2.83 Å. Those two atoms are 2.83 Å apart.", "relaxation_energy_eV": {"HSE06": 1.57, "DD-r²SCAN": 1.63, "HISS": 1.71, "r²SCAN": 1.48}, "phonon_energy_meV": {"HSE06": 20, "DD-r²SCAN": 21, "HISS": 21, "r²SCAN": 20}, "Huang_Rhys_factor": {"HSE06": 67.0, "DD-r²SCAN": 68.0, "HISS": 71.0, "r²SCAN": 64.0}}, {"charge": -1, "net_spin_μB": 0, "structure_in_HSE06": "One C lies between the sites, with 1 O at 1.57 Å and 3 Hf at 2.17 to 2.38 Å. One Y lies on a 7-fold site of Hf, with 6 O at 2.14 to 2.32 Å. A 3-fold site of O is empty, 1.25 Å from the C and 2.20 Å from the Y. Those two atoms are 3.22 Å apart.", "relaxation_energy_eV": {"HSE06": 1.22, "DD-r²SCAN": 1.25, "HISS": 1.29, "r²SCAN": 1.14}, "phonon_energy_meV": {"HSE06": 25, "DD-r²SCAN": 25, "HISS": 26, "r²SCAN": 24}, "Huang_Rhys_factor": {"HSE06": 41.0, "DD-r²SCAN": 41.0, "HISS": 42.0, "r²SCAN": 39.0}}], "electron_capture": {"reaction": "C_O–Y_Hf(0) + e⁻ → C_O–Y_Hf(-1)", "centre": "neutral", "energy_released_eV": {"HSE06": 2.02, "DD-r²SCAN": 2.32, "HISS": 2.12, "r²SCAN": 1.65}, "Marcus's_barrier_eV": {"HSE06": 0.07, "DD-r²SCAN": 0.14, "HISS": 0.07, "r²SCAN": 0.02}, "emitted_light_eV": {"HSE06": 0.8, "DD-r²SCAN": 1.07, "HISS": 0.84, "r²SCAN": 0.52}, "its_width_at_0_K_eV": {"HSE06": 0.41, "DD-r²SCAN": 0.41, "HISS": 0.41, "r²SCAN": 0.4}, "absorbed_light_that_frees_the_carrier_eV": {"HSE06": 3.59, "DD-r²SCAN": 3.94, "HISS": 3.83, "r²SCAN": 3.13}, "doubts_on_the_cross_section": "With the coupling at C_O–Y_Hf(0) instead, HSE06 gives 1.7e-19 cm².", "direct_multiphonon_cross_section_at_300_K_cm²": {"HSE06": 2.6e-17, "DD-r²SCAN": 4.3e-19, "HISS": 1.7e-17, "r²SCAN": 7.6e-16}, "its_range_among_the_hybrids_in_decades": 1.8, "in_HSE06": {"coupling_eV_per_u½Å": 0.013, "coupling_taken_at": "C_O–Y_Hf(-1)", "Sommerfeld_factor_at_300_K": 1.0, "coefficient_at_300_K_cm³_per_s": 2.4e-10, "cross_section_cm²": {"150 K": 1.8e-17, "450 K": 4.7e-17}, "its_activation_energy_near_300_K_eV": 0.03}}, "hole_capture": {"reaction": "C_O–Y_Hf(-1) + h⁺ → C_O–Y_Hf(0)", "centre": "attractive", "energy_released_eV": {"HSE06": 3.7, "DD-r²SCAN": 4.26, "HISS": 4.45, "r²SCAN": 2.93}, "barrier_rests_on_an_extended_curve_in": "HSE06, DD-r²SCAN, HISS and r²SCAN", "Marcus's_barrier_eV": {"HSE06": 0.95, "DD-r²SCAN": 1.39, "HISS": 1.46, "r²SCAN": 0.51}, "emitted_light_eV": {"HSE06": 2.13, "DD-r²SCAN": 2.64, "HISS": 2.75, "r²SCAN": 1.46}, "its_width_at_0_K_eV": {"HSE06": 0.51, "DD-r²SCAN": 0.53, "HISS": 0.54, "r²SCAN": 0.5}, "absorbed_light_that_frees_the_carrier_eV": {"HSE06": 4.92, "DD-r²SCAN": 5.51, "HISS": 5.74, "r²SCAN": 4.07}, "doubts_on_the_cross_section": "An attractive centre often captures much faster through its hydrogen-like states.", "direct_multiphonon_cross_section_at_300_K_cm²": {"HSE06": "under 1e-24", "DD-r²SCAN": "under 1e-24", "HISS": "under 1e-24", "r²SCAN": 3.6e-20}, "in_HSE06": {"coupling_eV_per_u½Å": 0.0023, "coupling_taken_at": "C_O–Y_Hf(0)", "Sommerfeld_factor_at_300_K": 15.0}}, "agreement_between_methods": {"the_level_lies": {"in the gap's upper half": "HSE06, DD-r²SCAN, HISS and r²SCAN"}, "the_lower_barrier_on_the_curves_is": {"the electron's": "HSE06, DD-r²SCAN, HISS and r²SCAN"}, "the_electron's_capture_is": {"inverted": "HSE06, DD-r²SCAN, HISS and r²SCAN"}, "the_hole's_capture_is": {"inverted": "HSE06, DD-r²SCAN, HISS and r²SCAN"}, "range_of_λ_among_the_hybrids_as_percent_of_its_mean": 7}, "atoms_in_HSE06": {"orbital_that_takes_the_carrier": "By Löwdin's projections at x = 0.4 and one k-point, which can make like atoms differ, it has 53% on C1 (mostly p), 9% on Hf1 (mostly d), 7% on Hf3 (mostly d) and 6% on Hf2 (mostly d), and 2% on the half of the atoms that is furthest from the defect.", "bonds_and_near_distances_that_change_most_Å_from_0_to_-1": ["Hf3–C1 3.089 → 2.379", "C1–Y1 2.826 → 3.218", "Hf3–O13 2.153 → 2.318", "Hf3–O12 2.170 → 2.324", "Hf2–O11 2.205 → 2.351", "Hf3–O1 2.221 → 2.090"], "columns": "atom | place at x = 0, in Å from the defect's middle | move to x = 1, in Å | moments at x = 0 and 1, in μB | Bader charges likewise", "nearest_atoms": ["C1 | 0.36 -0.34 1.32 | -0.22 0.22 0.42 | 0.57 0.00 | -0.59 -1.07", "Y1 | -0.36 0.34 -1.32 | -0.02 0.02 -0.07 | 0.02 0.00 | 2.26 2.24", "O1 | 0.20 -0.84 2.69 | -0.09 -0.29 0.26 | 0.09 0.00 | -1.27 -1.23", "Hf1 | -0.98 -2.00 1.21 | 0.06 0.06 0.05 | 0.07 0.00 | 2.60 2.58", "O2 | 1.49 1.38 -0.95 | -0.02 -0.05 0.03 | 0.00 0.00 | -1.38 -1.38", "O3 | 0.83 -1.31 -2.04 | -0.02 -0.02 0.01 | 0.01 0.00 | -1.38 -1.38", "O4 | -1.06 1.83 -2.81 | -0.01 0.01 -0.03 | 0.00 0.00 | -1.41 -1.41", "Hf2 | 2.23 0.80 0.90 | -0.16 -0.07 0.08 | 0.05 0.00 | 2.67 2.64", "O5 | -2.00 -0.91 -0.32 | 0.07 0.03 0.00 | 0.01 0.00 | -1.42 -1.43", "O6 | -1.51 1.92 -0.11 | 0.02 0.00 -0.01 | 0.01 0.00 | -1.41 -1.41", "O7 | -1.53 -0.79 -3.03 | 0.00 0.00 -0.02 | 0.00 0.00 | -1.41 -1.42", "O8 | 2.87 -0.74 2.24 | -0.02 -0.04 0.02 | 0.01 0.00 | -1.39 -1.40", "O9 | 0.87 -2.99 1.54 | 0.06 0.03 -0.05 | 0.03 0.00 | -1.37 -1.38", "O10 | 0.99 2.34 1.53 | 0.04 0.11 -0.05 | 0.03 0.00 | -1.35 -1.35", "O11 | 3.82 1.90 -0.17 | -0.03 -0.02 0.01 | 0.00 0.00 | -1.41 -1.41", "O12 | -2.79 -0.82 4.86 | 0.01 0.00 -0.01 | 0.00 0.00 | -1.41 -1.41", "O13 | -2.29 1.82 5.06 | -0.01 0.04 -0.02 | 0.00 0.00 | -1.41 -1.41"]}, "curves_in_HSE06": {"columns": "x | Q in u½Å | the cell's energy in eV above its own minimum, of C_O–Y_Hf(0) | of C_O–Y_Hf(-1). Brackets mark a point that the curve leaves out, as one charge's electrons are changing their state there or before it, and a dash one that wasn't obtained.", "points": ["-1.20 | -6.36 | 2.611 | 4.339", "-0.91 | -4.82 | 1.420 | 3.014", "-0.62 | -3.32 | 0.629 | 2.080", "-0.34 | -1.78 | 0.167 | 1.436", "0.00 | 0.00 | 0.000 | 0.939", "0.20 | 1.06 | 0.051 | 0.693", "0.40 | 2.13 | 0.197 | 0.457", "0.60 | 3.19 | 0.437 | 0.239", "0.80 | 4.25 | 0.789 | 0.071", "1.00 | 5.32 | 1.282 | 0.000", "1.29 | 6.87 | (1.981) | 0.236", "1.45 | 7.71 | – | 0.646", "1.62 | 8.62 | – | 1.457", "1.78 | 9.45 | – | 2.667"]}, "host_crystal": {"primitive_cell_Å": ["5.1136 0.0000 -0.0068", "0.0000 5.1816 0.0000", "-0.8647 0.0000 5.2237"], "supercell_matrix": [[-1, 2, -1], [1, 2, 1], [2, -1, -1]], "nearest_image_Å": 12.4, "means_over_directions_in_r²SCAN": {"optical_permittivity": 4.55, "static_permittivity": 17.6, "mean_longitudinal_optical_phonon_meV": 83}, "masses_of_one_band_and_valley_in_HSE06": {"electron": {"density_of_states": 1.6, "harmonic_mean": 1.3}, "hole": {"density_of_states": 3.1, "harmonic_mean": 2.7}}}, "notes_on_the_results": {"notes_with_values_in_HSE06_unless_they_name_another_method": ["This C_O–Y_Hf(-1) lies 0.27 eV above the lowest that was found at that charge, which lies on site 1 of O's 2 kinds (4 Hf at a mean 2.20 Å in the crystal). The level between the two charges' lowest states, which needs a change of site, is at 3.43 eV from the valence band's edge.", "In C_O–Y_Hf(-1), C has left its site.", "C_O–Y_Hf(-1) is never the lowest charge (a negative U), by at least 0.03 eV: 0 and -2 are equal at 3.40 eV from the valence band's edge, though their lowest states and its own aren't all on one kind of site."]}, "run_times": ["HSE06 relaxation and search for lower electronic states in our DFT code, 4 runs (144 atoms): 33 to 35 s each on one H100.", "HSE06 in our DFT code: both charges' relaxations, the points of both curves, and the searches for lower electronic states (144 atoms): 302 s on one H100.", "HSE06 relaxation of the perfect supercell, and band edges in the primitive cell, in our DFT code (144 atoms): 19 s on one H200.", "HSE06 electron–phonon couplings with the band edges in our DFT code (144 atoms): 163 s on one H100.", "DD-r²SCAN in our DFT code: both charges' relaxations, the points of both curves, and the searches for lower electronic states (144 atoms): 330 s on one H100.", "DD-r²SCAN relaxation of the perfect supercell, and band edges in the primitive cell, in our DFT code (144 atoms): 17 s on one H200.", "HISS in our DFT code: both charges' relaxations, the points of both curves, and the searches for lower electronic states (144 atoms): 323 s on one H100.", "HISS relaxation of the perfect supercell, and band edges in the primitive cell, in our DFT code (144 atoms): 49 s on one H200.", "r²SCAN in our DFT code: both charges' relaxations, the points of both curves, and the searches for lower electronic states (144 atoms): 1,473 s on 32 vCPUs (Intel Xeon 6975P-C).", "r²SCAN relaxation of the perfect supercell, and band edges in the primitive cell, in our DFT code (144 atoms): 20 s on 32 vCPUs (AMD EPYC)."]}